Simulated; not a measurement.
{"molecule": "LaCl2(OiPr)", "what": "How dichloro(isopropoxo)lanthanum ionises, takes up an electron and breaks into ions, in the gas", "formula": "C3H7Cl2LaO", "ligands": {"OiPr": "isopropoxo"}, "about": "Each species is calculated as one molecule in vacuum, in its lowest form found. Molecules are chosen to fill series, and some have never been made.", "series": ["The ions of MCl2(OiPr), in the gas", "The ions of LaCl2X, in the gas", "Ions by the loss of Cl from MCl2(OiPr), in the gas", "Ions by the loss of Cl from LaCl2X, in the gas", "Ions by the loss of OiPr from MCl2(OiPr), in the gas", "Ions by the loss of X from LaCl2X, in the gas"], "method": {"program": "PySCF 2.15.1, with density fitting. Our own code converges most of its orbitals, by direct minimisation, moves the atoms, and does some of its sums in a faster order.", "structures": "Relaxed in ωB97X-D3(BJ) and def2-TZVP (def2-SVP on C and H past 12 atoms), with core potentials beyond Kr, and with diffuse s and p functions for an anion. Differences of its forces gave the harmonic vibrations. Hirshfeld's charges and spins rest on spherical, spin-restricted Hartree–Fock atoms in their ground configurations, with fractional fillings.", "search": "A neutral's shapes, conformers and spins were searched with the learned potential OrbMol-v2, and then with DFT. Each ion was relaxed in its likely spins, first in def2-SVP, from the neutral's structure, from forms that the potential proposed and, with up to 8 atoms, from stretched and bent ones. It's the lowest form that any start reached, even if its bonds changed. Other isomers weren't searched for, and may lie lower.", "energies": "Differences of single points on those structures, with all electrons and scalar relativity (X2C), in x2c-TZVPPall with diffuse s, p and d functions (on H, x2c-TZVPall with a diffuse s). Each electronic state is the lowest found in ωB97X-D3(BJ), and the other methods start from it. Open shells are unrestricted, and so is a singlet where that was found to lower it. The main method is ωB97M-V, whose VV10 term is added after convergence, and B2GP-PLYP is a double hybrid. Each species has the spin that is lowest in ωB97M-V, unless all three other functionals put another lower. PBE0, and r²SCAN more so, tend to spread a hole or an extra electron too widely, which makes such ions too stable. An anion counts only if it holds its electron, in ωB97M-V and at its own structure, since the energy of one that doesn't depends on the basis.", "CCSD(T)": "On BHandHLYP's determinant of the same state, in x2c-QZVPPall with diffuse s to f functions (on H, x2c-TZVPPall with diffuse s and p). The empty orbitals are cut to the natural ones with fillings over about 10⁻⁴, and MP2 adds the rest. The valence is correlated, with the outer core of groups 1 to 12 and the filled d shell of groups 13 and 14. It isn't extrapolated to a complete basis.", "shared_terms": "Every method's value includes the same spin–orbit shift, from two-component X2C with Boettger's screening, in a split-valence basis, with 30% exact and 70% non-collinear Slater exchange, whose spin part is scaled where a transition metal's spin would otherwise change. In tests that scaling itself lowered a state by up to 0.14 eV (2% of an ionisation energy), and which states had it isn't recorded. The shift can also miss much of a degenerate level's lowering, which matters most in small radicals of heavy metals. Adiabatic values and thresholds are for 0 K, with the same unscaled zero-point energies. Vertical ones have none. An affinity is positive where the anion lies below the neutral.", "neutrals_whose_search_was_refined_in_PBE0-D3(BJ)_in_dft": ["LaCl2(OiPr)", "LaCl2", "OiPr"]}, "checks_against_measurements": ["On 24 measured vertical ionisation energies of transition metals' compounds (d⁰ and d¹⁰ halides and oxides, metallocenes and two carbonyls), ωB97M-V is off by a mean of 0.22 eV (2.3%), which passes the limit of 5% that was set beforehand, as do its trends. It had no case like this one, so this counts as unchecked.", "On 23 measured adiabatic ionisation energies of transition metals' compounds (small oxides, carbonyls, Cp compounds and three monofluorides), ωB97M-V is off by a mean of 0.22 eV (2.9%), which passes the limit of 5% that was set beforehand, as do its trends. It had no case like this one, so this counts as unchecked.", "On 36 measured adiabatic electron affinities of transition metals' compounds (mostly oxides and carbonyls, with only two halides), ωB97M-V is off by a mean of 0.20 eV (9.8%), which passes the limit of 12% that was set beforehand, as do its trends. It had no case like this one, so this counts as unchecked.", "On 14 measured vertical detachment energies (two thirds of them of metal halides' closed-shell anions), ωB97M-V is off by a mean of 0.13 eV (2.7%), but that is too few to judge. It gave no value for 1 more. Its mean signed error is -2.0%, and its largest is 0.22 eV. Its differences between related molecules are 17% off, and 5 of the 5 that are clearly not zero have the right sign. The other methods' mean errors are PBE0-D3(BJ) 11.1% on 14, r²SCAN-D4 15.0% on 14, B2GP-PLYP-D3(BJ) 5.4% on 14, CCSD(T) 1.2% on 14.", "On 16 measured thresholds of dissociative ionisation (of halomethanes, three hydrides and three carbonyls), ωB97M-V is off by a mean of 0.25 eV (2.1%), which passes the limit of 3% that was set beforehand, as do its trends. It had no case like this one, so this counts as unchecked.", "Vertical affinities and the other thresholds have no check of their own."], "check_of_the_search": "120 of these molecules, of up to 25 atoms, were drawn at random and calculated again from other starts, with twice the search. Of 63 main-group ones, 59 kept their ionisation energies and adiabatic affinity within 0.05 eV (about 0.5% of an ionisation energy), and in 1 a value changed by over 0.2 eV or only one search found the ion. Of 57 with a transition metal, 54 kept their ionisation energies and adiabatic affinity within 0.05 eV (about 0.5% of an ionisation energy), and in none a value changed by over 0.2 eV or only one search found the ion.", "check_in_a_second_code": "Psi4 1.11 repeated ωB97M-V's single points for 56 small molecules drawn at random, from its own first guess and with no search for the electronic state. Of 99 adiabatic ionisation energies and affinities, 88 agree within 0.02 eV (about 0.2% of an ionisation energy, or 1% of an affinity), and 9 differ by over 0.1 eV. In 8 of those Psi4's total energies are the higher, as they would be if it stopped in a higher state. The median difference is 0.3 meV. ", "ionisation": {"vertical_ionisation_energy": {"eV": {"ωB97M-V": 9.96, "PBE0-D3(BJ)": 9.57, "r²SCAN-D4": 9.26, "B2GP-PLYP-D3(BJ)": 10.07, "CCSD(T)": 10.12}, "agreement": "They agree on its sign, and span 0.86 eV (9% of ωB97M-V's).", "of_which_eV": {"spin–orbit": 0.0}}, "adiabatic_ionisation_energy": {"eV": {"ωB97M-V": 9.1, "PBE0-D3(BJ)": 8.94, "r²SCAN-D4": 8.82, "B2GP-PLYP-D3(BJ)": 9.19, "CCSD(T)": 9.28}, "agreement": "They agree on its sign, and span 0.46 eV (5% of ωB97M-V's).", "of_which_eV": {"zero-point": -0.05, "spin–orbit": 0.0}}, "the_ion's_relaxation_from_the_neutral's_structure_in_ωB97M-V_eV": -0.81, "the_orbital_that_is_emptied_in_ωB97M-V": {"percent_on": {"O 2p": 61, "C 2p": 15, "Cl 3p": 9, "H 1s": 8}, "rms_radius_Å": 1.9, "without_that_electron_it_is_a": "doublet"}}, "attachment": {"vertical_electron_affinity": {"eV": {"ωB97M-V": 0.83, "PBE0-D3(BJ)": 0.99, "r²SCAN-D4": 1.01, "B2GP-PLYP-D3(BJ)": 0.95, "CCSD(T)": 0.99}, "agreement": "They agree on its sign, and span 0.18 eV (22% of ωB97M-V's).", "of_which_eV": {"spin–orbit": 0.0}}, "adiabatic_electron_affinity": {"eV": {"ωB97M-V": 0.92, "PBE0-D3(BJ)": 1.04, "r²SCAN-D4": 1.06, "B2GP-PLYP-D3(BJ)": 1.03, "CCSD(T)": 1.07}, "agreement": "They agree on its sign, and span 0.15 eV (16% of ωB97M-V's).", "of_which_eV": {"zero-point": 0.02, "spin–orbit": -0.01}}, "anion's_vertical_detachment_energy": {"eV": {"ωB97M-V": 1.07, "PBE0-D3(BJ)": 1.2, "r²SCAN-D4": 1.19, "B2GP-PLYP-D3(BJ)": 1.16, "CCSD(T)": 1.21}, "agreement": "They agree on its sign, and span 0.14 eV (13% of ωB97M-V's).", "of_which_eV": {"spin–orbit": 0.0}}, "the_ion's_relaxation_from_the_neutral's_structure_in_ωB97M-V_eV": -0.07, "the_extra_electron's_orbital_in_the_relaxed_anion_in_ωB97M-V": {"percent_on": {"La 6s": 46, "La 5d": 33, "beyond the free atoms' filled and partly filled shells": 20}, "rms_radius_Å": 2.6, "without_that_electron_it_is_a": "singlet"}}, "breaking": {"a_threshold_is": "The least energy that an electron has to bring, for two parts at rest in their lowest forms. An ion can appear later than that, since no barrier or rate of breaking is calculated, and attachment happens only at the molecule's resonances, which aren't calculated either. A negative threshold means that the step gives out energy. To break a bond into neutrals or an ion pair, an electron usually has to excite the molecule first, which can take several eV more than the energy given. Only the breaks that are listed were calculated, and another, such as one within a ligand or the loss of H2 or HX, may need less.", "breaks": [{"parts": [{"species": "LaCl(OiPr)", "name": "chloro(isopropoxo)lanthanum", "spins": {"LaCl(OiPr)": "doublet", "LaCl(OiPr)⁺": "singlet", "LaCl(OiPr)⁻": "singlet"}, "in_ωB97M-V_eV": {"adiabatic ionisation energy": 5.16, "adiabatic electron affinity": 0.93}}, {"species": "Cl", "name": "chlorine atom", "spins": {"Cl": "doublet", "Cl⁺": "triplet", "Cl⁻": "singlet"}, "in_ωB97M-V_eV": {"adiabatic ionisation energy": 12.99, "adiabatic electron affinity": 3.59}}], "thresholds": [{"bond dissociation energy at 0 K": "LaCl2(OiPr) → LaCl(OiPr) + Cl", "eV": {"ωB97M-V": 5.38, "PBE0-D3(BJ)": 5.2, "r²SCAN-D4": 5.24, "B2GP-PLYP-D3(BJ)": 5.23, "CCSD(T)": 5.24}, "agreement": "They agree on its sign, and span 0.18 eV (3% of ωB97M-V's).", "of_which_eV": {"zero-point": -0.03, "spin–orbit": -0.04}}, {"dissociative ionisation": "e⁻ + LaCl2(OiPr) → LaCl(OiPr)⁺ + Cl + 2 e⁻", "eV": {"ωB97M-V": 10.54, "PBE0-D3(BJ)": 10.44, "r²SCAN-D4": 10.46, "B2GP-PLYP-D3(BJ)": 10.48, "CCSD(T)": 10.48}, "agreement": "They agree on its sign, and span 0.10 eV (1% of ωB97M-V's).", "of_which_eV": {"zero-point": -0.01, "spin–orbit": -0.05}, "dissociation_energy_of_LaCl2(OiPr)⁺_into_these_in_ωB97M-V_eV": 1.44}, {"dissociative ionisation": "e⁻ + LaCl2(OiPr) → LaCl(OiPr) + Cl⁺ + 2 e⁻", "eV": {"ωB97M-V": 18.37, "PBE0-D3(BJ)": 18.17, "r²SCAN-D4": 18.26, "B2GP-PLYP-D3(BJ)": 18.11, "CCSD(T)": 18.14}, "agreement": "They agree on its sign, and span 0.26 eV (1% of ωB97M-V's).", "of_which_eV": {"zero-point": -0.03, "spin–orbit": -0.01}, "dissociation_energy_of_LaCl2(OiPr)⁺_into_these_in_ωB97M-V_eV": 9.27}, {"dissociative attachment": "e⁻ + LaCl2(OiPr) → LaCl(OiPr)⁻ + Cl", "eV": {"ωB97M-V": 4.45, "PBE0-D3(BJ)": 4.39, "r²SCAN-D4": 4.55, "B2GP-PLYP-D3(BJ)": 4.32, "CCSD(T)": 4.14}, "agreement": "They agree on its sign, and span 0.41 eV (9% of ωB97M-V's).", "of_which_eV": {"zero-point": -0.05, "spin–orbit": -0.06}, "dissociation_energy_of_LaCl2(OiPr)⁻_into_these_in_ωB97M-V_eV": 5.37}, {"dissociative attachment": "e⁻ + LaCl2(OiPr) → LaCl(OiPr) + Cl⁻", "eV": {"ωB97M-V": 1.79, "PBE0-D3(BJ)": 1.68, "r²SCAN-D4": 1.67, "B2GP-PLYP-D3(BJ)": 1.72, "CCSD(T)": 1.72}, "agreement": "They agree on its sign, and span 0.12 eV (7% of ωB97M-V's).", "of_which_eV": {"zero-point": -0.03, "spin–orbit": 0.0}, "dissociation_energy_of_LaCl2(OiPr)⁻_into_these_in_ωB97M-V_eV": 2.72}, {"ion pair": "e⁻ + LaCl2(OiPr) → LaCl(OiPr)⁺ + Cl⁻ + e⁻", "eV": {"ωB97M-V": 6.95, "PBE0-D3(BJ)": 6.92, "r²SCAN-D4": 6.89, "B2GP-PLYP-D3(BJ)": 6.97, "CCSD(T)": 6.96}, "agreement": "They agree on its sign, and span 0.08 eV (1% of ωB97M-V's).", "of_which_eV": {"zero-point": -0.01, "spin–orbit": -0.01}}]}, {"parts": [{"species": "LaCl2", "name": "lanthanum dichloride", "spins": {"LaCl2": "doublet", "LaCl2⁺": "singlet", "LaCl2⁻": "singlet"}, "in_ωB97M-V_eV": {"adiabatic ionisation energy": 5.86, "adiabatic electron affinity": 1.28}}, {"species": "OiPr", "name": "isopropoxyl radical", "spins": {"OiPr": "doublet", "OiPr⁺": "singlet", "OiPr⁻": "singlet"}, "in_ωB97M-V_eV": {"adiabatic ionisation energy, to OiPr⁺ (rearranged)": 5.56, "adiabatic electron affinity": 1.72}, "notes": ["OiPr⁺ has 1 stretched or broken C–H bond (1.89 Å) and 1 new O–H contact at a bonding distance (0.98 Å).", "In the search's def2-SVP, the lowest form with the neutral's bonds is a triplet 4.2 eV higher, which may not be a minimum."]}], "thresholds": [{"bond dissociation energy at 0 K": "LaCl2(OiPr) → LaCl2 + OiPr", "eV": {"ωB97M-V": 5.12, "PBE0-D3(BJ)": 4.86, "r²SCAN-D4": 4.82, "B2GP-PLYP-D3(BJ)": 5.05, "CCSD(T)": 5.18}, "agreement": "They agree on its sign, and span 0.36 eV (7% of ωB97M-V's).", "of_which_eV": {"zero-point": -0.08, "spin–orbit": 0.0}}, {"dissociative ionisation": "e⁻ + LaCl2(OiPr) → LaCl2⁺ + OiPr + 2 e⁻", "eV": {"ωB97M-V": 10.97, "PBE0-D3(BJ)": 10.8, "r²SCAN-D4": 10.75, "B2GP-PLYP-D3(BJ)": 11.01, "CCSD(T)": 11.11}, "agreement": "They agree on its sign, and span 0.36 eV (3% of ωB97M-V's).", "of_which_eV": {"zero-point": -0.07, "spin–orbit": 0.0}, "dissociation_energy_of_LaCl2(OiPr)⁺_into_these_in_ωB97M-V_eV": 1.87}, {"dissociative ionisation": "e⁻ + LaCl2(OiPr) → LaCl2 + OiPr⁺ (rearranged) + 2 e⁻", "eV": {"ωB97M-V": 10.68, "PBE0-D3(BJ)": 10.51, "r²SCAN-D4": 10.5, "B2GP-PLYP-D3(BJ)": 10.64, "CCSD(T)": 10.84}, "agreement": "They agree on its sign, and span 0.34 eV (3% of ωB97M-V's).", "of_which_eV": {"zero-point": -0.03, "spin–orbit": 0.0}, "dissociation_energy_of_LaCl2(OiPr)⁺_into_these_in_ωB97M-V_eV": 1.58}, {"dissociative attachment": "e⁻ + LaCl2(OiPr) → LaCl2⁻ + OiPr", "eV": {"ωB97M-V": 3.83, "PBE0-D3(BJ)": 3.74, "r²SCAN-D4": 3.63, "B2GP-PLYP-D3(BJ)": 3.79, "CCSD(T)": 3.72}, "agreement": "They agree on its sign, and span 0.20 eV (5% of ωB97M-V's).", "of_which_eV": {"zero-point": -0.09, "spin–orbit": -0.01}, "dissociation_energy_of_LaCl2(OiPr)⁻_into_these_in_ωB97M-V_eV": 4.75}, {"dissociative attachment": "e⁻ + LaCl2(OiPr) → LaCl2 + OiPr⁻", "eV": {"ωB97M-V": 3.39, "PBE0-D3(BJ)": 3.23, "r²SCAN-D4": 3.15, "B2GP-PLYP-D3(BJ)": 3.27, "CCSD(T)": 3.35}, "agreement": "They agree on its sign, and span 0.24 eV (7% of ωB97M-V's).", "of_which_eV": {"zero-point": -0.13, "spin–orbit": 0.0}, "dissociation_energy_of_LaCl2(OiPr)⁻_into_these_in_ωB97M-V_eV": 4.31}, {"ion pair": "e⁻ + LaCl2(OiPr) → LaCl2⁺ + OiPr⁻ + e⁻", "eV": {"ωB97M-V": 9.25, "PBE0-D3(BJ)": 9.17, "r²SCAN-D4": 9.08, "B2GP-PLYP-D3(BJ)": 9.23, "CCSD(T)": 9.29}, "agreement": "They agree on its sign, and span 0.21 eV (2% of ωB97M-V's).", "of_which_eV": {"zero-point": -0.12, "spin–orbit": 0.0}}]}], "notes": ["In ωB97M-V the lowest dissociative ionisation here is e⁻ + LaCl2(OiPr) → LaCl(OiPr)⁺ + Cl + 2 e⁻, at 10.54 eV. It's the lowest in the other methods too.", "In ωB97M-V the lowest dissociative attachment here is e⁻ + LaCl2(OiPr) → LaCl(OiPr) + Cl⁻, at 1.79 eV. It's the lowest in the other methods too."]}, "structures": [{"species": "LaCl2(OiPr)", "spin": "singlet", "in_ωB97X-D3(BJ)": {"parts": [{"part": "La", "count": 1, "Hirshfeld_charge_e": 0.98}, {"part": "Cl", "count": 2, "distances_Å": {"La–Cl": 2.627}, "Hirshfeld_charge_e": -0.36}, {"part": "OiPr", "count": 1, "distances_Å": {"La–O": 2.13}, "Hirshfeld_charge_e": -0.26}], "angles_degrees": {"Cl–La–Cl": [121], "Cl–La–O": [114, 116]}, "zero_point_energy_eV": 2.716, "atoms_Å": "La 0.000 0.000 0.000; Cl 1.397 -1.637 1.506; Cl 1.062 2.210 -0.937; C -1.299 -1.797 -3.553; C -2.143 -1.619 -2.294; C -2.627 -2.952 -1.730; O -1.395 -0.926 -1.316; H -0.414 -2.417 -3.332; H -0.957 -0.820 -3.928; H -1.875 -2.291 -4.352; H -3.026 -1.000 -2.547; H -1.767 -3.589 -1.468; H -3.247 -3.491 -2.465; H -3.230 -2.792 -0.823"}}, {"species": "LaCl2(OiPr)⁺", "spin": "doublet", "⟨S²⟩_in_ωB97M-V": 0.76, "starts_relaxed": {"by the learned potential": 26, "by DFT": 3}, "in_ωB97X-D3(BJ)": {"parts": [{"part": "La", "count": 1, "Hirshfeld_charge_e": 1.12, "Hirshfeld_spin": 0.01}, {"part": "Cl", "count": 2, "distances_Å": {"La–Cl": 2.532}, "Hirshfeld_charge_e": -0.24, "Hirshfeld_spin": 0.01}, {"part": "OiPr", "count": 1, "distances_Å": {"La–O": 2.416}, "Hirshfeld_charge_e": 0.36, "Hirshfeld_spin": 0.97}], "angles_degrees": {"Cl–La–Cl": [111], "Cl–La–O": [93, 99]}, "zero_point_energy_eV": 2.665, "atoms_Å": "La 0.000 0.000 0.000; Cl 1.455 -2.060 0.225; Cl 1.238 1.868 -1.163; C 0.400 -0.935 -3.695; C -0.917 -1.408 -3.110; C -0.915 -2.989 -2.841; O -1.211 -0.897 -1.888; H 1.244 -1.207 -3.039; H 0.387 0.158 -3.827; H 0.567 -1.399 -4.678; H -1.793 -1.269 -3.777; H -0.091 -3.234 -2.158; H -0.746 -3.435 -3.832; H -1.882 -3.311 -2.435"}}, {"species": "LaCl2(OiPr)⁻", "spin": "doublet", "⟨S²⟩_in_ωB97M-V": 0.75, "starts_relaxed": {"by the learned potential": 26, "by DFT": 3}, "in_ωB97X-D3(BJ)": {"parts": [{"part": "La", "count": 1, "Hirshfeld_charge_e": 0.25, "Hirshfeld_spin": 0.95}, {"part": "Cl", "count": 2, "distances_Å": {"La–Cl": 2.69}, "Hirshfeld_charge_e": -0.43, "Hirshfeld_spin": 0.01}, {"part": "OiPr", "count": 1, "distances_Å": {"La–O": 2.183}, "Hirshfeld_charge_e": -0.39, "Hirshfeld_spin": 0.02}], "angles_degrees": {"Cl–La–Cl": [114], "Cl–La–O": [110]}, "zero_point_energy_eV": 2.694, "atoms_Å": "La 0.000 0.000 0.000; Cl 1.660 -1.795 1.121; Cl 1.269 2.012 -1.255; C -1.130 -1.818 -3.639; C -2.020 -1.690 -2.399; C -2.471 -3.063 -1.891; O -1.353 -0.995 -1.394; H -0.225 -2.399 -3.392; H -0.810 -0.820 -3.979; H -1.656 -2.322 -4.468; H -2.930 -1.122 -2.692; H -1.591 -3.662 -1.600; H -3.035 -3.616 -2.662; H -3.111 -2.945 -1.003"}}], "run_times": ["ωB97X-D3(BJ) relaxations of a neutral species, with its vibrations, and its single points in four functionals and with spin–orbit coupling, and its ions at that structure, its Hartree–Fock orbitals and its dipole in small fields, in PySCF, 2 runs (13 to 14 atoms): 875 to 975 s each on 8 vCPUs (AMD EPYC, Intel Xeon).", "CCSD(T) in a quadruple-zeta basis, in PySCF, 6 runs (14 atoms): 806 to 11,199 s each on 32 vCPUs (AMD EPYC, Intel Xeon).", "search over the ions' shapes, conformers and spins, with the learned potential OrbMol-v2, 4 runs (3 to 14 atoms): 16 to 86 s each on 4 vCPUs (AMD EPYC).", "ωB97X-D3(BJ) relaxations of a cation, with its vibrations, and its single points in four functionals and with spin–orbit coupling, in PySCF, 2 runs (13 to 14 atoms): 558 to 1,180 s each on 8 vCPUs (Intel Xeon).", "ωB97X-D3(BJ) relaxations of an anion, with its vibrations, and its single points in four functionals and with spin–orbit coupling, in PySCF, 2 runs (13 to 14 atoms): 1,444 to 1,644 s each on 8 vCPUs (AMD EPYC, Intel Xeon).", "search over shapes, conformers and spins, with the learned potential OrbMol-v2 (13 atoms): 36 s on 4 vCPUs (AMD EPYC).", "CCSD(T) in a quadruple-zeta basis, in PySCF, 6 runs (13 atoms): 609 to 7,061 s each on 16 vCPUs (AMD EPYC, Intel Xeon).", "ωB97X-D3(BJ) relaxations of a neutral species, with its vibrations, and its single points in four functionals and with spin–orbit coupling, and its ions at that structure, its Hartree–Fock orbitals and its dipole in small fields, in PySCF, 3 runs (1 to 11 atoms): 20 to 657 s each on 4 vCPUs (AMD EPYC).", "CCSD(T) in a quadruple-zeta basis, in PySCF, 3 runs (1 atoms): 6 to 10 s each on 4 vCPUs (AMD EPYC).", "ωB97X-D3(BJ) relaxations of a cation, with its vibrations, and its single points in four functionals and with spin–orbit coupling, in PySCF, 3 runs (1 to 11 atoms): 14 to 291 s each on 4 vCPUs (AMD EPYC).", "ωB97X-D3(BJ) relaxations of an anion, with its vibrations, and its single points in four functionals and with spin–orbit coupling, in PySCF, 3 runs (1 to 11 atoms): 13 to 654 s each on 4 vCPUs (AMD EPYC).", "CCSD(T) in a quadruple-zeta basis, in PySCF, 6 runs (3 to 11 atoms): 56 to 615 s each on 8 vCPUs (AMD EPYC)."]}